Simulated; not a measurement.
{"formula": "Na2CuCoF6", "space_group": "P2_1/c", "property": "electric field gradients and quadrupole couplings", "method": {"name": "r²SCAN+U (U = 2.3 eV on Co)", "program": "dft", "known_error": "In our tests on 74 crystals, none a known magnet or with a U, 83 quadrupole couplings lay typically 10% from the measured ones, but small ones can be far off, and in four salts with nearly degenerate d orbitals Fe's Mössbauer splittings were mostly 1.6 to 3 times too large."}, "notes": ["The gradients are for atoms at rest. Vzz is the tensor's principal value of largest size. A coupling is the size of eQVzz/h, for the isotope's tabulated quadrupole moment Q (Stone, IAEA, INDC(NDS)-0833, 2021). A site's number counts its element's sites in the structure's order.", "The gradients are those of the magnetic state, whose order, uneven filling of the orbitals or slight distortion can give a site a gradient or an asymmetry that the structure's symmetry forbids. Where it makes a site's atoms differ, the largest is given. An NQR line leaves out the hyperfine field of that order, which would split it.", "The remaining notes are on the crystal's structure and ground state.", "r²SCAN+U can choose the wrong magnetic order, or give one to a crystal that really has none."], "caution": "Some of these results are doubtful; see the notes after them.", "structure": {"cell": {"a": 5.4, "b": 5.691, "c": 9.195, "beta": 124.92}, "sites": [["Na", "4e", 0.2748, 0.0668, 0.7564], ["Cu", "2a", 0, 0, 0], ["Co", "2d", 0.5, 0, 0.5], ["F", "4e", 0.1314, 0.0395, 0.2394], ["F", "4e", 0.2671, 0.6858, 0.0641], ["F", "4e", 0.3499, 0.1952, 0.0469]], "relaxed_in": "r²SCAN+U (U = 2.3 eV on Co)", "starting_structure": "a calculated one from the Alexandria database"}, "values": {"sites": {"Na": {"Vzz_1e21_V_per_m2": -0.65, "asymmetry": 0.14, "isotope": "23Na", "quadrupole_coupling_size_MHz": 1.64, "highest_NQR_line_MHz": 0.821}, "Cu": {"Vzz_1e21_V_per_m2": 22.9, "asymmetry": 0.91, "Vzz_axis": "towards a neighbouring F", "isotope": "63Cu", "quadrupole_coupling_size_MHz": 122, "highest_NQR_line_MHz": 68.7}, "Co": {"Vzz_1e21_V_per_m2": 9.39, "asymmetry": 0.48, "isotope": "59Co", "quadrupole_coupling_size_MHz": 95.4, "highest_NQR_line_MHz": 20.0}, "F1": {"Vzz_1e21_V_per_m2": 10.6, "asymmetry": 0.14}, "F2": {"Vzz_1e21_V_per_m2": 7.03, "asymmetry": 0.24}, "F3": {"Vzz_1e21_V_per_m2": 9.27, "asymmetry": 0.17}}}, "ground_state": {"method": "r²SCAN+U", "program": "dft", "energy_above_hull_meV_per_atom": 12, "magnetic_order": "ferrimagnetic"}, "notes_on_the_results": {"notes": ["By Löwdin's projections, Cu's d orbitals hold 9.20 electrons, and dxy + dx²−y² − (dxz + dyz)/2 − dz² is +0.66, with z along the axis of Vzz. These counts move charge from anions to cations, so they compare only between sites with like neighbours, and to about 0.03 electron. A positive imbalance makes Vzz more positive, but uneven p orbitals, which aren't counted, often outweigh it.", "Where the asymmetry is near 1, Vzz's sign and axis say little.", "The remaining notes are on the crystal's structure and ground state.", "The electrons with a U may settle in several states, and this is the lowest that a search found in this cell.", "The crystal has moments on Cu, which has no U, and in our tests on such compounds the gap in r²SCAN+U was typically a third of HSE06's."]}, "run_times": {"this_property": ["r²SCAN+U single point with electric field gradients (20 atoms, 168 k-points, spin-polarised): 49 s on 16 vCPUs (Intel Xeon).", "r²SCAN+U single point (20 atoms, 168 k-points, spin-polarised): 67 s on 16 vCPUs (Intel Xeon).", "Together these used 31 vCPU-minutes."]}}